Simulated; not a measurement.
{"formula": "Mg2HfTaN4", "space_group": "P2/m", "property": "electric field gradients and quadrupole couplings", "method": {"name": "r²SCAN", "program": "dft", "known_error": "In our tests on 74 crystals, 83 quadrupole couplings of various elements lay typically 10% from the measured ones, and within 25% four times in five, though small ones can be far off."}, "notes": ["The gradients are for atoms at rest. Vzz is the tensor's principal value of largest size. A coupling is the size of eQVzz/h, for the isotope's tabulated quadrupole moment Q (Stone, IAEA, INDC(NDS)-0833, 2021). A site's number counts its element's sites in the structure's order.", "Spin–orbit coupling is left out, which can move the gradients at and beside Hf and Ta. In our tests it moved some heavy elements' by next to nothing, and Bi's in Bi₂Se₃ by over half."], "caution": "Some of these results are doubtful; see the notes after them.", "structure": {"cell": {"a": 5.401, "b": 3.107, "c": 5.429, "beta": 109.21}, "sites": [["Mg", "1a", 0, 0, 0], ["Mg", "1e", 0.5, 0.5, 0], ["Hf", "1f", 0, 0.5, 0.5], ["Ta", "1g", 0.5, 0, 0.5], ["N", "2m", 0.2541, 0, 0.7398], ["N", "2n", 0.2574, 0.5, 0.259]], "relaxed_in": "r²SCAN", "starting_structure": "a calculated one from the Alexandria database"}, "values": {"sites": {"Mg1": {"Vzz_1e21_V_per_m2": 0.12, "asymmetry": 0.35, "isotope": "25Mg", "quadrupole_coupling_size_MHz": 0.597, "highest_NQR_line_MHz": 0.175}, "Mg2": {"Vzz_1e21_V_per_m2": 0.03}, "Hf": {"Vzz_1e21_V_per_m2": 1.83, "asymmetry": 0.14, "isotope": "177Hf", "quadrupole_coupling_size_MHz": 149, "highest_NQR_line_MHz": 31.9}, "Ta": {"Vzz_1e21_V_per_m2": 5.25, "asymmetry": 0.69, "isotope": "181Ta", "quadrupole_coupling_size_MHz": 402, "highest_NQR_line_MHz": 81.8}, "N1": {"Vzz_1e21_V_per_m2": 0.54, "asymmetry": 0.07, "Vzz_axis": "along its bonds to Mg and Ta", "isotope": "14N", "quadrupole_coupling_size_MHz": 0.266, "highest_NQR_line_MHz": 0.205}, "N2": {"Vzz_1e21_V_per_m2": -0.63, "asymmetry": 0.69, "Vzz_axis": "along its bonds to Hf and Mg", "isotope": "14N", "quadrupole_coupling_size_MHz": 0.31, "highest_NQR_line_MHz": 0.286}}}, "ground_state": {"method": "r²SCAN", "program": "dft", "energy_above_hull_meV_per_atom": 67, "magnetic_order": "none"}, "notes_on_the_results": {"notes": ["By Löwdin's projections, N1's p orbital along the axis of Vzz holds 1.50 electrons, and the two across it 1.52 each on average; N2's p orbital along the axis of Vzz holds 1.53 electrons, and the two across it 1.51 each on average. These counts move charge from anions to cations, so they compare only between sites with like neighbours, and to about 0.03 electron. In our tests an imbalance of under 0.2 electron followed the gradient poorly.", "At Mg1, Mg2, Hf and Ta, a coarser mesh of k-points may change the gradient by up to a quarter, or by 0.04 × 10²¹ V/m² where it is small.", "At Mg2 the asymmetry comes out as 0.99, and 25Mg's coupling and highest NQR line as 0.164 and 0.044 MHz. Only Vzz is given as a value, and it shows only that the gradient is near zero, since in a metal so small a one may be mostly the k-mesh's noise.", "Where the asymmetry is near 1, Vzz's sign and axis say little."]}, "run_times": {"this_property": ["r²SCAN single point with electric field gradients, 2 runs (8 atoms): 15 s (2,000 k-points) and 28 s (4,394 k-points) on 16 vCPUs (AMD EPYC).", "r²SCAN single point (8 atoms, 1,008 k-points): 12 s on 16 vCPUs (AMD EPYC).", "Together these used 15 vCPU-minutes."]}}